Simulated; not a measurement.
{"series": "Al(Me-amd)Cl* (Me-amd is N,N'-dimethylacetamidinate, C4H9N2), on the clean faces of conductors", "what_changes": "the face", "about": "These values are gathered from the members' own records, and the series may have further members that aren't given here. A pair of members is compared in the methods that have both. The methods disagree on it if two put it in opposite orders, each by more than any stated margin, and it's otherwise too close to tell if one is within that margin. Signs are counted likewise. A percentage is null where the mean size is within the margin. Agreement between methods doesn't show that they're right.", "quantities": [{"quantity": "the energy of Al(solid) + 4 CH4(g) + 2 NH3(g) + HCl(g) → Al(Me-amd)Cl* + 7 H2(g), in eV", "methods_and_checks": ["Plane-wave PAW DFT. rev-vdW-DF2 made the structures and vibrations, from starts that learned potentials proposed, and r²SCAN+rVV10, optB88-vdW and RPBE are single points on those structures. optB88-vdW is close kin to rev-vdW-DF2, so their agreement shows little, and RPBE has no dispersion, so it binds large fragments too weakly. A star marks what is adsorbed. Each fragment is alone in its cell on a clean face, where a film that grows is crowded and rough. Energies are electronic, with no zero-point energy unless they say so. Against 9 binding energies of H, O and small molecules on Ru, Rh and Ir, derived from measurements, the mean absolute error was 0.33 eV (29% of the mean size) in rev-vdW-DF2, 0.49 (43%) in r²SCAN+rVV10, 0.33 (29%) in optB88-vdW and 0.29 (25%) in RPBE. In rev-vdW-DF2, all of them were too strong. RPBE's error is mostly that of NH₃ and two alkanes, which it binds too weakly or not at all. In rev-vdW-DF2, 7 differences between them of over 0.2 eV (0.61 on average) were 25% off, and 100% had the right sign. So rev-vdW-DF2 missed our pass mark (0.2 eV and 25%, with differences under 50% off and 85% right in sign). Trends between faces are barely tested. No measured case had a halogen, a precursor or a large ligand, or was on Mo or a compound. In all 26 whole reactions that were checked against tabulated enthalpies (of metal halides, carbonyls and RuO₄), all four methods put the way from the gaseous precursor to the film too far uphill, by a mean 1.6 to 1.9 eV a molecule (47% to 57% of the mean size). Their spread doesn't show this error, and how it's shared among the steps is unknown."], "members": [{"member": "Al₃Sc(111)", "rev-vdW-DF2": 0.91, "r²SCAN+rVV10": 1.37, "optB88-vdW": 0.57, "RPBE": 2.88}, {"member": "CoAl(110)", "rev-vdW-DF2": 0.28, "r²SCAN+rVV10": 0.57, "optB88-vdW": -0.02, "RPBE": 2.3}, {"member": "IrAl(110)", "rev-vdW-DF2": -0.06, "r²SCAN+rVV10": 0.13, "optB88-vdW": -0.31, "RPBE": 2.47}, {"member": "NiAl(100)", "rev-vdW-DF2": -0.6, "r²SCAN+rVV10": -0.23, "optB88-vdW": -1.02, "RPBE": 1.93}, {"member": "NiAl(110)", "rev-vdW-DF2": 0.69, "r²SCAN+rVV10": 1.05, "optB88-vdW": 0.36, "RPBE": 2.9}, {"member": "Ni₂Al₃(10-11)", "rev-vdW-DF2": -0.06, "r²SCAN+rVV10": 0.37, "optB88-vdW": -0.47, "RPBE": 2.34}, {"member": "RhAl(110)", "rev-vdW-DF2": 0.28, "r²SCAN+rVV10": 0.64, "optB88-vdW": -0.09, "RPBE": 2.51}, {"member": "RuAl(100)", "rev-vdW-DF2": 0.86, "r²SCAN+rVV10": 1.63, "optB88-vdW": 0.4, "RPBE": 3.19}, {"member": "RuAl(110)", "rev-vdW-DF2": 0.15, "r²SCAN+rVV10": 0.46, "optB88-vdW": -0.16, "RPBE": 2.55}, {"member": "η₂-CuAl(001)", "rev-vdW-DF2": 0.12, "r²SCAN+rVV10": 0.56, "optB88-vdW": -0.33, "RPBE": 2.6}, {"member": "θ-CuAl₂(001)", "rev-vdW-DF2": 0.66, "r²SCAN+rVV10": 1.15, "optB88-vdW": 0.24, "RPBE": 3.02}, {"member": "θ-CuAl₂(101)", "rev-vdW-DF2": 1.04, "r²SCAN+rVV10": 1.28, "optB88-vdW": 0.71, "RPBE": 3.15}], "agreement": {"margin": 0.05, "all methods but RPBE": {"on_each_member's_sign": {"agree": 6, "disagree": 5, "too_close_to_tell": 1}, "on_each_pair's_order": {"agree": 56, "disagree": 7, "too_close_to_tell": 3}}, "all methods": {"on_each_member's_sign": {"agree": 5, "disagree": 6, "too_close_to_tell": 1}, "on_each_pair's_order": {"agree": 48, "disagree": 12, "too_close_to_tell": 6}}, "r²SCAN+rVV10 against rev-vdW-DF2": {"on_each_member's_sign": {"agree": 10, "disagree": 2}, "on_each_pair's_order": {"agree": 58, "disagree": 2, "too_close_to_tell": 6}, "mean_difference": 0.393, "mean_absolute_difference_as_percent_of_the_mean_size": 82.5, "mean_absolute_difference_in_changes_between_members_as_percent_of_their_mean_size": 28.4}, "optB88-vdW against rev-vdW-DF2": {"on_each_member's_sign": {"agree": 8, "disagree": 3, "too_close_to_tell": 1}, "on_each_pair's_order": {"agree": 59, "disagree": 0, "too_close_to_tell": 7}, "mean_difference": -0.366, "mean_absolute_difference_as_percent_of_the_mean_size": 76.9, "mean_absolute_difference_in_changes_between_members_as_percent_of_their_mean_size": 13.7}, "RPBE against rev-vdW-DF2": {"on_each_member's_sign": {"agree": 9, "disagree": 3}, "on_each_pair's_order": {"agree": 51, "disagree": 5, "too_close_to_tell": 10}, "mean_difference": 2.3, "mean_absolute_difference_as_percent_of_the_mean_size": 482.8, "mean_absolute_difference_in_changes_between_members_as_percent_of_their_mean_size": 39.5}}}]}